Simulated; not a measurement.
{"formula": "Fe2IrO6", "space_group": "P4_2/mnm", "property": "magnetic moments under pressure", "method": {"name": "r²SCAN+U (U = 2.5 eV on Fe), from cells of slightly less and more volume with the shape and atoms relaxed, at 0 K", "program": "dft", "known_error": "In our tests of r²SCAN on three strongly magnetic metals, the net moment's fall with pressure was within 12% of the measured one in two of them, but three times too small in YFe₂, and in 29 crystals whose d ln m/d ln V was 1 or more, another meta-GGA found no magnetic order in half, and typically differed by a factor of two in the rest."}, "notes": ["The values leave out spin–orbit coupling.", "The remaining notes are on the crystal's structure and ground state.", "The magnetic orders were compared without spin–orbit coupling, which is strong on Ir, and can change which is lowest.", "r²SCAN+U can choose the wrong magnetic order, or give one to a crystal that really has none."], "caution": "The crystal's structure or ground state is in some doubt; see the notes after the results.", "structure": {"cell": {"a": 4.54, "c": 9.13}, "sites": [["Fe", "4e", 0, 0, 0.3329], ["Ir", "2a", 0, 0, 0], ["O", "4f", 0.2933, 0.2933, 0], ["O", "8j", 0.3038, 0.3038, 0.3374]], "relaxed_in": "r²SCAN+U (U = 2.5 eV on Fe)", "starting_structure": "a guess, made by putting other elements into another crystal's structure, and relaxing or resizing it with learned potentials"}, "values": {"log_moment_slope_with_log_volume": 0.15, "hydrostatic_bulk_modulus_GPa": 201}, "ground_state": {"method": "r²SCAN+U", "program": "dft", "energy_above_hull_meV_per_atom": 25, "magnetic_order": "antiferromagnetic"}, "notes_on_the_results": {"notes": ["With 2% less and more volume (steps of 0.02 in ln V), and the shape and atoms relaxed, in the same magnetic order, the pressure changes by +4.20 and −3.86 GPa, which is a bulk modulus of 201 GPa. Each 1% of volume changes a by 0.37% and c by 0.26%.", "The integral of the spin density's size, which is 1.08 μB per atom, changes by −0.38% when squeezed and by +0.22% when stretched, so d ln m/d ln V is 0.15.", "The remaining notes are on the crystal's structure and ground state.", "Learned potentials relaxed some other structures of this formula and put them higher, and DFT didn't calculate them, so one may still be lower.", "The crystal comes out as a metal with its U, which suits insulators: a U favours moments, and an order of charges or orbitals that would open a gap can be missed."]}, "run_times": {"this_property": ["r²SCAN+U relaxation in a fixed cell, 5 runs (18 atoms, 486 k-points, spin-polarised): from 38 s to 60 s (both of those: 4 steps) on 16 vCPUs, summing to 4.2 min."]}}